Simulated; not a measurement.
{"formula": "Hf2TiS6", "space_group": "C2/m", "property": "point defect", "of": {"defect": "N on S's site", "site": ["S", "4i", 0.0262, 0, 0.2949]}, "method": {"name": "r²SCAN+rVV10 supercell at one k-point, searched from several starting structures in PBEsol, corrected for its size, and set against HSE06's band edges", "program": "VASP 6.6.1, with our DFT code for the band edges and the permittivity, and pydefect 0.10.1 for the correction", "known_error": "Twenty-four acceptors' levels were 0.26 eV from measured ones on average, and mostly too deep; formation energies were 0.5 eV off for Schottky and Frenkel pairs, nearly all in halides, and a like calculation of neutral oxygen vacancies was 0.8 eV off."}, "notes": ["N₂ is taken as no richer than at 1000 K and 1 bar, and all else is at 0 K.", "Only the nearest neighbours are listed, so longer bonds may be left out."], "caution": "Some of these results are doubtful; see the notes after them.", "structure": {"cell": {"a": 13.21, "b": 3.564, "c": 8.495, "beta": 105.65}, "sites": [["Hf", "4i", 0.3342, 0, 0.6719], ["Ti", "2a", 0, 0, 0], ["S", "4i", 0.0262, 0, 0.2949], ["S", "4i", 0.306, 0, 0.3623], ["S", "4i", 0.3689, 0, 0.9778]], "relaxed_in": "r²SCAN+rVV10", "starting_structure": "a calculated one from the Alexandria database"}, "values": {"host_band_gap_eV": 1.31, "stable_charges": [0, -1], "transition_levels": [{"charges": "0/-1", "above_valence_band_eV": 0.01, "below_conduction_band_eV": 1.3, "kind": "shallow acceptor"}], "formation_energy_with_fermi_level_at_valence_band_top_eV": {"0": 1.8, "-1": 1.8}, "formation_energy_with_fermi_level_in_mid_gap_eV": 1.15, "growth_for_these_energies": {"favours_the_defect": "most", "chemical_potentials_from_elements_at_0_K_eV": {"N": -1.03, "S": -0.72}, "in_equilibrium_with": ["the phases into which the crystal would decompose, in its place", "N₂ gas at 1000 K and 1 bar", "solid TiS₂ from the Materials Project", "solid Ti₁₃S₂₄ from the Materials Project"]}}, "ground_state": {"method": "r²SCAN+rVV10", "program": "our DFT code", "energy_above_hull_meV_per_atom": 14, "magnetic_order": "none"}, "notes_on_the_results": {"notes": ["Charges from +1 to −1 were calculated, in a supercell of 54 atoms whose images lie 10.7 Å apart. There, at one mean-value k-point, away from Γ, VASP relaxed twelve defect structures with PBEsol, and then, with r²SCAN+rVV10, the best at each charge that the defect held. A relaxation stops, often at its first step in the second functional, once it is predicted to gain under 4 meV more in the first or 8 meV in the second, and that gain is counted. One that runs out of steps may have up to 50 meV left. The size correction (after Kumagai and Oba) uses a static permittivity of 6 to over 200 by axis. Of three sites it is on the one that is lowest at a charge of −1, by 0.06 and 0.11 eV in PBEsol. Its other charges were started only there, and on another site its levels may differ.", "Aligned by the mean electrostatic potential, HSE06's valence-band top lies 0.28 eV below r²SCAN+rVV10's, and its conduction-band bottom 0.31 eV above r²SCAN+rVV10's, whose gap is 0.72 eV with the supercell's settings. These values leave out spin–orbit coupling, which hardly changes the ground state's gap. Unless it is said below, a deep level stays put while those edges move, so its depth changes by that edge's shift.", "The level (0/−1) is shallow: no deeper state of its hole was found by a search that began in PBEsol, and a hydrogen-like model with a calculated band mass of 0.72 free-electron masses binds it by under 0.01 eV.", "At a charge of −1, it has 1 Ti at 1.88 Å and 2 Hf at 2.06 Å, where S had 1 Ti at 2.43 Å and 2 Hf at 2.53 Å, and lies 0.7 Å off the site.", "These energies put the crystal 14 meV per atom above its competing phases of other formulas, which is within the functional's error, so it is taken as level with them, which narrows the chemical potentials' range or fixes them.", "With the Fermi level at the valence-band top, the formation energy is 3.11 eV at a charge of +1. By these runs that charge is never stable, and in a larger cell the defect may not keep it.", "The remaining notes are on the crystal's structure and ground state.", "At its size, the gap in r²SCAN+rVV10 is typically 20 to 40% too narrow, by our tests, and can be under half the real one."]}, "run_times": {"this_property": ["Our DFT code, r²SCAN single point, 2 runs (9 atoms): 7 s (60 k-points) and 16 s (225 k-points) on 4 vCPUs (AMD EPYC).", "Our DFT code, r²SCAN single point with band energies (9 atoms, 120 k-points, bands at 206 k-points): 10 s on 16 vCPUs (AMD EPYC).", "Our DFT code, r²SCAN single point with band energies (9 atoms, 120 k-points, bands at 52 k-points): 15 s on 4 vCPUs (AMD EPYC).", "Our DFT code, HSE06 single point with band energies (9 atoms, 96 k-points, bands at 8 k-points): 60 min on 16 vCPUs (AMD EPYC).", "Our DFT code, r²SCAN single point with band energies (9 atoms, 135 k-points, bands at 4 k-points): 9 s on 4 vCPUs (AMD EPYC).", "Our DFT code, r²SCAN DFPT Γ-point phonons, permittivity and Born charges with their ground state (9 atoms, 225 k-points, further k-points of its own for the field's response): 67 s on 16 vCPUs (AMD EPYC).", "Our DFT code, r²SCAN DFPT Γ-point phonons with their ground state (9 atoms, 960 k-points): 1.7 min on 16 vCPUs (AMD EPYC).", "pydefect, finite-size charge corrections, 20 runs: 2 to 3 s each on 4 vCPUs (Intel Xeon), summing to 51 s.", "Its runs, timed or not, include those on the perfect crystal, and any on an element, but not those behind its hull of competing phases."]}}